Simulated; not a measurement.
{"formula": "Hf4FeGa3", "space_group": "Pmm2", "property": "electric field gradients and quadrupole couplings", "method": {"name": "r²SCAN", "program": "dft", "known_error": "In our tests on 74 crystals, none a known magnet or with a U, 83 quadrupole couplings lay typically 10% from the measured ones, but small ones can be far off, and in four salts with nearly degenerate d orbitals Fe's Mössbauer splittings were mostly 1.6 to 3 times too large."}, "notes": ["The gradients are for atoms at rest. Vzz is the tensor's principal value of largest size. A coupling is the size of eQVzz/h, for the isotope's tabulated quadrupole moment Q (Stone, IAEA, INDC(NDS)-0833, 2021). A site's number counts its element's sites in the structure's order.", "Spin–orbit coupling is left out, which can move the gradients at and beside Hf. In our tests it moved some heavy elements' by next to nothing, and Bi's in Bi₂Se₃ by over half.", "The gradients are those of the magnetic state, whose order, uneven filling of the orbitals or slight distortion can give a site a gradient or an asymmetry that the structure's symmetry forbids. Where it makes a site's atoms differ, the largest is given. An NQR line leaves out the hyperfine field of that order, which would split it.", "The remaining notes are on the crystal's structure and ground state.", "r²SCAN puts the magnetic metals Cr, Fe and Co too low in energy beside many of their compounds, so one that has been made can seem unstable, most of all where that element is among its competing phases.", "r²SCAN can give a metal moments that are too large, or that the real one lacks, and can choose the wrong order."], "caution": "Some of these results are doubtful; see the notes after them.", "values": {"sites": {"Hf1": {"Vzz_1e21_V_per_m2": -11.3, "asymmetry": 0.2, "isotope": "177Hf", "quadrupole_coupling_size_MHz": 922, "highest_NQR_line_MHz": 197}, "Hf2": {"Vzz_1e21_V_per_m2": -4.99, "asymmetry": 0.94, "isotope": "177Hf", "quadrupole_coupling_size_MHz": 407, "highest_NQR_line_MHz": 78.9}, "Hf3": {"Vzz_1e21_V_per_m2": 4.7, "asymmetry": 0.59, "isotope": "177Hf", "quadrupole_coupling_size_MHz": 383, "highest_NQR_line_MHz": 79.1}, "Hf4": {"Vzz_1e21_V_per_m2": 5.16, "asymmetry": 0.32, "isotope": "177Hf", "quadrupole_coupling_size_MHz": 421, "highest_NQR_line_MHz": 89.2}, "Fe": {"Vzz_1e21_V_per_m2": 2.77, "asymmetry": 0.66}, "Ga1": {"Vzz_1e21_V_per_m2": 3.17, "asymmetry": 0.51, "Vzz_axis": "along a", "isotope": "69Ga", "quadrupole_coupling_size_MHz": 13.1, "highest_NQR_line_MHz": 6.83}, "Ga2": {"Vzz_1e21_V_per_m2": -2.02, "asymmetry": 0.17, "Vzz_axis": "along a", "isotope": "69Ga", "quadrupole_coupling_size_MHz": 8.37, "highest_NQR_line_MHz": 4.21}, "Ga3": {"Vzz_1e21_V_per_m2": 2.09, "asymmetry": 0.98, "isotope": "69Ga", "quadrupole_coupling_size_MHz": 8.65, "highest_NQR_line_MHz": 4.98}}}, "structure": {"cell": {"a": 3.724, "b": 3.843, "c": 10.087}, "sites": [["Hf", "1a", 0, 0, 0], ["Hf", "1b", 0, 0.5, 0.3047], ["Hf", "1c", 0.5, 0, 0.5145], ["Hf", "1d", 0.5, 0.5, 0.7963], ["Fe", "1a", 0, 0, 0.7405], ["Ga", "1b", 0, 0.5, 0.579], ["Ga", "1c", 0.5, 0, 0.2351], ["Ga", "1d", 0.5, 0.5, 0.0778]], "relaxed_in": "r²SCAN", "starting_structure": "a calculated one from the Alexandria database"}, "ground_state": {"method": "r²SCAN", "program": "dft", "energy_above_hull_meV_per_atom": 92, "magnetic_order": "antiferromagnetic"}, "notes_on_the_results": {"notes": ["By Löwdin's projections, Ga1's p orbital along the axis of Vzz holds 0.87 electrons, and the two across it 0.95 each on average; Ga2's p orbital along the axis of Vzz holds 0.90 electrons, and the two across it 0.83 each on average; Ga3's p orbital along the axis of Vzz holds 0.80 electrons, and the two across it 0.90 each on average. These counts move charge from anions to cations, so they compare only between sites with like neighbours, and to about 0.03 electron. In our tests an imbalance of under 0.2 electron followed the gradient poorly.", "At Hf1, Hf2, Hf3, Hf4 and Fe, a coarser mesh of k-points may change the gradient by up to a quarter, or by 0.04 × 10²¹ V/m² where it is small.", "Where the asymmetry is near 1, Vzz's sign and axis say little."]}, "run_times": {"this_property": ["r²SCAN single point with electric field gradients, 2 runs (16 atoms, spin-polarised): 4.7 min (320 k-points) and 8.0 min (700 k-points) on 16 vCPUs (Intel Xeon).", "r²SCAN single point (16 atoms, 300 k-points, spin-polarised): 6.2 min on 16 vCPUs (Intel Xeon).", "Together these used 5.0 vCPU-hours."]}}